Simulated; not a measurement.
{"formula": "La2PdAu3In4", "space_group": "P-4m2", "property": "optical response and colour of a metal", "method": {"name": "r²SCAN", "program": "dft", "known_error": "In our tests on 21 metals, its reflectance near 633 nm missed the measured one by 4 percentage points in the median, but by 19 to 28 in copper, TiN and AuAl₂, and in an earlier test by 38 in VN."}, "notes": ["The spectrum is that of independent particles, without local fields or spin–orbit coupling. The free electrons' damping isn't calculated, but taken as 0.1 eV. The transitions between bands are smeared by 0.1 eV, and their lifetimes, which would smooth peaks and dips, are left out.", "A reflectance is a flat surface's at normal incidence, and the colour is that of its mirror reflection in daylight. They and ε are means over polarisations. The film is free-standing and has that mean ε, and the sunlight is AM1.5G. The sphere is far smaller than the wavelength, and a value for a range is a mean over photon energy. The dip is the lowest clear local minimum from 390 to 750 nm, and its place is only rough.", "r²SCAN puts the filled d bands of Au too high, so any transitions from them begin too low, in a true metal by some tenths of an eV. r²SCAN misplaces the f levels of La, so the transitions from or to them are unreliable.", "The lowest plasmon is taken as the first energy at which ε₁ rises through zero with an ε₂ under 2, or under 5 if that zero is sharp. The strongest peak of energy loss can lie far higher. Over 8 eV ε₁ often grazes zero, so the plasmon can be many eV wide, and another zero could have counted. Its energy hasn't been tested against measurement."], "structure": {"cell": {"a": 4.603, "c": 11.262}, "sites": [["La", "2g", 0, 0.5, 0.2422], ["Pd", "1a", 0, 0, 0], ["Au", "1b", 0.5, 0.5, 0], ["Au", "2g", 0, 0.5, 0.6393], ["In", "1c", 0.5, 0.5, 0.5], ["In", "1d", 0, 0, 0.5], ["In", "2g", 0, 0.5, 0.876]], "relaxed_in": "r²SCAN", "starting_structure": "a calculated one from the Alexandria database"}, "values": {"unscreened_plasma_energy_of_free_electrons_eV": 4.43, "least_unscreened_plasma_energy_over_polarisations_eV": 3.82, "polarisation_of_plasmon_and_onset": "across c", "lowest_plasmon_eV": 10.62, "interband_onset_eV": null, "reflectance_percent": {"450 nm": 44, "550 nm": 51, "633 nm": 62, "650 nm": 62}, "permittivity_at_633_nm": {"ε1": -8.2, "ε2": 14}, "dip_in_reflectance": {"wavelength_nm": 490, "reflectance_percent": 40}, "interband_ε2": {"0.5 eV": 69, "0.75 eV": 33, "1 eV": 27, "1.25 eV": 20, "1.5 eV": 20, "2 eV": 13, "3 eV": 11, "5 eV": 6.2}, "plasmonic_quality_−ε1/ε2_at_633_nm": 0.58, "colour_CIELAB": {"L*": 77, "a*": 8, "b*": 9, "C*": 12}, "sunlight_absorbed_by_an_opaque_piece_percent": 39, "daylight_through_a_10_nm_film_percent": 39, "width_of_hyperbolic_range_eV": 0.0, "absorption_of_a_small_sphere_in_water_um2_per_um3": {"400 to 700 nm": 22, "700 to 1350 nm": 6.2}, "mean_interband_ε2_from_800_to_2500_nm": 29}, "ground_state": {"method": "r²SCAN", "program": "dft", "energy_above_hull_meV_per_atom": 35, "magnetic_order": "none"}, "notes_on_the_results": {"notes": ["The free electrons' plasma energy is 4.43 eV (4.7 across c and 3.8 along c). The plasmon is given for light polarised across c, where the crystal conducts best. That polarisation's ε₁ first rises through zero at 2.50 eV, but with an ε₂ of 9.3 that is too damped to count as a plasmon. The lowest zero that is sharp, or has little loss, is the plasmon at 10.62 eV.", "Up to 8 eV, the mean ε₂ of the transitions between bands has a local peak of 11 at 2.8 eV. For light polarised across c, the ε₂ of the transitions between bands is already over 1 at 0.3 eV, the lowest energy that is looked at, so no onset is given. A clear window, in which it stays under 1 just above the plasmon, is looked for only where the plasmon lies under 5 eV.", "At 633 nm, by axis, ε is −10 + 16i across c and −4.7 + 11i along c. Depending on the polarisation, it reflects 65% across c and 55% along c, a contrast of 11 points by the unrounded values.", "Between 0.5 and 5 eV, a small sphere of it in water absorbs with its most prominent peak at 2.36 eV, where its cross-section for each volume is 28 μm² per μm³ and ε is −2.9 + 8.5i for the polarisation that absorbs most. By 5 eV that cross-section has risen further, to 81. The sphere's plasmon needs ε₁ near −3.5 and a small ε₂.", "From 2.69 eV to 3.29 eV, ε₁ is negative for one polarisation and positive for another, and that is the widest of several such stretches. But to count as hyperbolic it has to be larger in size than ε₂ in both, and no such range is 0.05 eV wide. Within that stretch it comes nearest at 3.04 eV, where ε is −1.4 + 11i across c and 1.5 + 12i along c."]}, "run_times": {"this_property": ["r²SCAN single point with independent-particle optics (10 atoms, 256 k-points, 128-point k-mesh for the optics, 174 bands, k·p interpolation between the k-points): 2.7 min on 4 vCPUs (AMD EPYC)."]}}